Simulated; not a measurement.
{"material": "amorphous C₅₀Si₃₀H₁₄B₆ at 2.181 g/cm³", "nominal_atomic_percent": {"B": 6.0, "C": 50.0, "H": 14.0, "Si": 30.0}, "how_its_cells_were_made": "Learned potentials (NEPs) cooled 6 melts of about 110 atoms (starting temperature 3500 to 3900 K) at 7.6 to 34 K/ps, at the stated density. Of several coolings of each, the amorphous one of lowest energy was annealed by the learned potential PET-MAD. The amorphous ones were 6 from the NEP fitted to PBEsol. VASP, in r²SCAN+rVV10 without spin, then relaxed each glass's atoms at 0 K. Springs hindered gas molecules from forming while it was hot. The density is an input. So fast a quench leaves far more dangling bonds than a real film has, and the composition may really crystallise or unmix.", "cell": "Number 5 of 6. One cell's values scatter about the glass's.", "atoms_in_the_cell": {"B": 7, "C": 55, "H": 15, "Si": 33}, "structure": {"method": "A learned potential's quench, last relaxed in r²SCAN+rVV10 by our DFT code.", "cubic_cell_side_angstrom": 10.851, "positions_angstrom": {"B": [[3.01, 8.65, 10.09], [0.14, 0.26, 0.36], [5.55, 10.63, 0.74], [5.36, 7.19, 4.06], [7.38, 0.02, 6.59], [7.46, 1.99, 7.11], [4.94, 0.8, 7.9]], "C": [[6.67, 6.57, 3.38], [0.47, 5.52, 10.53], [9.69, 0.95, 1.05], [2.81, 7.04, 10.02], [3.33, 4.88, 7.57], [10.25, 8.0, 5.78], [1.12, 7.21, 1.89], [9.65, 8.13, 8.72], [6.57, 0.87, 7.73], [8.25, 10.26, 3.16], [1.47, 6.65, 6.16], [4.33, 10.15, 8.08], [9.51, 8.79, 0.61], [10.7, 3.62, 1.94], [10.54, 9.32, 5.5], [10.44, 2.98, 8.19], [8.69, 4.58, 9.52], [9.91, 1.35, 4.15], [2.63, 1.77, 7.88], [0.46, 10.62, 7.75], [5.22, 8.68, 3.41], [6.99, 9.42, 6.07], [7.46, 4.98, 1.37], [5.46, 4.75, 9.68], [7.89, 6.51, 6.74], [9.0, 4.97, 4.27], [4.6, 0.92, 0.73], [6.16, 4.27, 7.04], [6.99, 10.32, 0.14], [1.55, 2.55, 10.47], [8.8, 5.79, 1.41], [8.6, 1.14, 6.37], [0.13, 6.77, 2.78], [7.36, 3.55, 6.8], [0.81, 10.01, 6.34], [9.2, 1.86, 5.19], [1.75, 0.39, 2.6], [0.03, 7.34, 8.15], [10.84, 9.49, 0.17], [10.16, 4.11, 7.04], [9.69, 3.35, 9.62], [0.86, 10.21, 2.8], [4.9, 7.09, 7.85], [1.43, 0.97, 10.6], [4.77, 6.53, 5.26], [2.02, 4.68, 8.06], [3.0, 9.28, 0.75], [6.95, 8.91, 8.67], [0.3, 7.37, 6.81], [3.28, 9.77, 8.93], [5.64, 7.49, 0.33], [4.11, 2.05, 8.03], [9.0, 7.81, 10.2], [7.89, 7.53, 3.62], [9.11, 0.38, 9.19]], "H": [[4.48, 9.32, 3.92], [7.49, 2.34, 10.62], [1.64, 9.29, 6.46], [2.37, 1.52, 6.84], [6.5, 3.64, 3.8], [7.96, 0.45, 3.34], [1.51, 3.95, 5.4], [1.52, 6.92, 5.1], [2.51, 2.91, 0.01], [2.73, 5.05, 1.25], [4.82, 1.95, 0.44], [1.71, 1.31, 3.21], [1.23, 10.83, 5.74], [4.82, 5.4, 1.91], [0.03, 7.42, 3.67]], "Si": [[7.03, 4.37, 10.49], [2.0, 0.29, 8.85], [9.5, 6.01, 10.56], [10.09, 10.34, 3.94], [2.89, 0.32, 0.97], [6.01, 6.11, 6.61], [3.52, 6.51, 6.59], [1.48, 3.0, 8.65], [5.55, 8.86, 7.51], [0.21, 3.72, 0.14], [4.72, 6.53, 9.71], [10.07, 5.1, 2.72], [8.81, 6.76, 5.09], [1.33, 8.97, 1.45], [8.95, 1.78, 10.39], [8.47, 10.32, 1.26], [4.79, 8.93, 1.46], [1.95, 6.17, 0.64], [7.3, 4.8, 3.31], [7.34, 10.67, 9.14], [4.76, 3.79, 8.17], [9.11, 7.5, 2.1], [10.36, 9.79, 9.14], [9.94, 1.13, 7.73], [7.08, 8.43, 10.39], [8.13, 8.25, 7.46], [0.97, 4.84, 6.48], [1.33, 6.27, 9.06], [8.57, 4.96, 7.67], [7.03, 9.13, 4.09], [10.17, 2.06, 2.45], [6.03, 6.22, 1.63], [8.98, 3.67, 5.59]]}}, "density": {"method": "It's an input.", "g_per_cm3": 2.18}, "pressure": {"method": "The static pressure at that density, in r²SCAN+rVV10 by our DFT code.", "known_error": "It was within 1.5 GPa of VASP's in 19 films. It depends on the quench, and isn't a prediction of a deposited film's stress.", "gpa": -5.1}, "thermal_conductivity": {"method": "Calculated by the harmonic theory of Allen and Feldman, in r²SCAN+rVV10 without spin, by our plane-wave PAW DFT code. That relaxed the cell's atoms again at its volume, to 0.003 eV/Å, and found its force constants by perturbation theory, at 500 eV and the k-point (¼, ¼, ¼). They were interpolated to 4×4×4 wavevectors. The long-ranged forces of the Born charges are left out in this cell, where the filled and empty levels at that k-point, which may be a defect's, lie within 0.5 eV, and the levels there are smeared by 0.05 eV. A mode's diffusivity sums its couplings to the others by the heat flux, and we gave that sum's delta function a Gaussian's standard deviation of 1.9 meV, which is four spacings of the lower half of the modes. The modes have Bose–Einstein statistics, and the structure is frozen at every temperature. Anharmonicity, the long free paths of sound waves, any electrons' heat and a film's interfaces are left out.", "known_error": "It failed its check, and can read far too low. For 17 films of silicon nitride, silicon and carbon at room temperature, it gave a median 0.7 of the measured value, and 0.4 to 1.0 for eight in ten. It told them apart no better than one constant does. Hydrogenated silicon came out at a third of the measured value, and a bulk diamond-like carbon at under a tenth. Three carbon films read 0.8 to 1.5 at room temperature, and 0.4 to 0.9 at 100 K.", "cautions": ["Some of these results are doubtful; see the notes after them."], "at_300_k_w_per_m_k": 0.954, "along_x_y_and_z_at_300_k_w_per_m_k": [0.912, 1.0, 0.949], "by_temperature_w_per_m_k": {"100 K": 0.38, "150 K": 0.599, "200 K": 0.76, "250 K": 0.873, "300 K": 0.954, "400 K": 1.06, "500 K": 1.11, "600 K": 1.15}, "notes_on_the_results": {"cautions": ["In this cell, halving or doubling the Gaussian changes the value at 100 K by 18%."]}}, "run_times": ["r²SCAN+rVV10 relaxation, perturbation theory and Allen–Feldman sums in our DFT code (110 atoms): 544 s on 16 vCPUs (AMD EPYC)."]}